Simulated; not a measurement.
{"formula": "Ba2Pt6InSi", "space_group": "C2/m", "property": "Bader charges", "method": {"name": "r²SCAN, with Bader's analysis of the density", "program": "our DFT code", "known_error": "In our tests on over 100 crystals, our DFT code's and VASP's mean charges of an element differed by 0.01 e in the median, and by about 0.3 e at most, in perchlorates, where our DFT code's match a calculation with all the electrons."}, "notes": ["Sites are numbered by element in the order of the structure's list, and are given only where an element's atoms differ by 0.05 e or more.", "A Bader charge is not an oxidation state: in a salt it's usually smaller, and in an alloy it also counts how the atoms share the space.", "Our own script averages the atoms' charges, and gives any maximum of the density on a bond between two like atoms of a non-metal or metalloid to those atoms.", "Electrons between the atoms, as in an electride, count as an atom's unless the density has a maximum there.", "The values leave out spin–orbit coupling."], "structure": {"cell": {"a": 12.157, "b": 5.667, "c": 8.36, "beta": 128.54}, "sites": [["Ba", "4i", 0.2564, 0, 0.8127], ["Pt", "4i", 0.2532, 0, 0.3792], ["Pt", "8j", 0.0326, 0.2448, 0.3049], ["In", "2a", 0, 0, 0], ["Si", "2d", 0, 0.5, 0.5]], "relaxed_in": "r²SCAN", "starting_structure": "a calculated one from the Alexandria database"}, "values": {"mean_charges_e": {"Ba": 1.38, "Pt": -0.79, "In": 0.62, "Si": 1.39}, "charges_of_unlike_sites_e": {"Pt1": -0.68, "Pt2": -0.85}, "mean_basin_volumes_Å3": {"Ba": 25.8, "Pt": 24.1, "In": 19.2, "Si": 10.2}}, "ground_state": {"method": "r²SCAN", "program": "our DFT code", "energy_above_hull_meV_per_atom": 61, "magnetic_order": "none"}, "run_times": {"this_property": ["Our DFT code, r²SCAN single point with Bader charges (10 atoms, 400 k-points): 22 s on 16 vCPUs (AMD EPYC)."]}}